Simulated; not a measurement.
{"formula": "Ba2BiMgSe5", "space_group": "Cmc2_1", "property": "plasma frequency and Fermi velocity", "method": {"name": "r²SCAN+rVV10", "program": "The DFT code and BoltzTraP2 26.3.1", "known_error": "In our tests on 28 metals, its plasma frequencies missed the measured ones by 13% in the median and were mostly too high, most of all in the magnets Fe and FeSn, at 1.7 and 2.6 times the measured."}, "notes": ["BoltzTraP2 interpolated the bands from 505 irreducible k-points. The sums over the Fermi surface are at 300 K, without spin–orbit coupling. The plasma frequency is Drude's, unscreened. All electrons are taken to have one mean free path λ, which isn't calculated. Correlations that make electrons heavier are left out."], "values": {"plasma_frequency_eV": 1.41, "rms_fermi_velocity_1e5_m_per_s": 1.97, "resistivity_times_mean_free_path_1e-16_ohm_m2": 53.3, "lowest_plasma_frequency_eV": 0.96, "highest_plasma_frequency_eV": 1.81, "resistivity_times_mean_free_path_along_best_axis_1e-16_ohm_m2": 36.0, "resistivity_times_mean_free_path_along_worst_axis_1e-16_ohm_m2": 90.5}, "structure": {"cell": {"a": 4.405, "b": 18.909, "c": 12.809}, "sites": [["Ba", "4a", 0, 0.1014, 0], ["Ba", "4a", 0, 0.1253, 0.3788], ["Bi", "4a", 0, 0.2203, 0.6622], ["Mg", "4a", 0, 0.436, 0.2337], ["Se", "4a", 0, 0.0619, 0.633], ["Se", "4a", 0, 0.2738, 0.0124], ["Se", "4a", 0, 0.3025, 0.314], ["Se", "4a", 0, 0.3666, 0.6855], ["Se", "4a", 0, 0.4968, 0.9023]], "relaxed_in": "r²SCAN+rVV10", "starting_structure": "a calculated one from the Alexandria database"}, "ground_state": {"method": "r²SCAN+rVV10", "program": "dft", "energy_above_hull_meV_per_atom": 91, "magnetic_order": "none"}, "notes_on_the_results": {"notes": ["The plasma frequency is 1.81 eV along c, 1.34 along a and 0.96 along b, with a root mean square of 1.41. On their own k-mesh, these sums have 0.58 states per eV and atom at the Fermi level.", "The resistivity times λ is 36.0 × 10⁻¹⁶ Ω m² along c, 57.4 along a and 90.5 along b, with a harmonic mean of 53.3."]}, "run_times": {"this_property": ["r²SCAN+rVV10 single point with band energies, 7 runs (18 atoms, 120 k-points): from 67 s (bands at 34 k-points) to 3.6 min (bands at 320 k-points) on 16 vCPUs, summing to 15 min.", "BoltzTraP2, band interpolation and Boltzmann transport, 4 runs (18 atoms, 8 bands): from 3 s (34 irreducible k-points) to 4 s (505 irreducible k-points) on 4 vCPUs (Intel Xeon), summing to 14 s.", "Together these used 4.1 vCPU-hours."]}}